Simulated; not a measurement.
{"formula": "MgPd14In", "space_group": "P4/mmm", "property": "Bader charges", "method": {"name": "r²SCAN, with Bader's analysis of the density", "program": "our DFT code", "known_error": "In our tests on over 100 crystals, our DFT code's and VASP's mean charges of an element differed by 0.01 e in the median, and by about 0.3 e at most, in perchlorates, where our DFT code's match a calculation with all the electrons."}, "notes": ["Sites are numbered by element in the order of the structure's list, and are given only where an element's atoms differ by 0.05 e or more.", "A Bader charge is not an oxidation state: in a salt it's usually smaller, and in an alloy it also counts how the atoms share the space.", "Our own script averages the atoms' charges, and gives any maximum of the density on a bond between two like atoms of a non-metal or metalloid to those atoms.", "Electrons between the atoms, as in an electride, count as an atom's unless the density has a maximum there."], "values": {"mean_charges_e": {"Mg": 1.62, "Pd": -0.18, "In": 0.88}, "charges_of_unlike_sites_e": {"Pd1": -0.02, "Pd2": -0.01, "Pd3": -0.04, "Pd4": -0.36, "Pd5": -0.21}, "mean_basin_volumes_Å3": {"Mg": 5.4, "Pd": 16.0, "In": 13.9}}, "structure": {"cell": {"a": 5.565, "c": 7.87}, "sites": [["Mg", "1a", 0, 0, 0], ["Pd", "1b", 0, 0, 0.5], ["Pd", "1d", 0.5, 0.5, 0.5], ["Pd", "2e", 0, 0.5, 0.5], ["Pd", "2f", 0, 0.5, 0], ["Pd", "8r", 0.2488, 0.2488, 0.2506], ["In", "1c", 0.5, 0.5, 0]], "relaxed_in": "r²SCAN", "starting_structure": "a calculated one from the Alexandria database"}, "ground_state": {"method": "r²SCAN", "program": "our DFT code", "energy_above_hull_meV_per_atom": 11, "magnetic_order": "none"}, "run_times": {"this_property": ["Our DFT code, r²SCAN single point with Bader charges (16 atoms, 864 k-points): 20 s on 16 vCPUs (AMD EPYC)."]}}